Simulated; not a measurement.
{"formula": "Zr3Co2RuGa3", "space_group": "P-62m", "property": "relaxed structure and formation energy", "method": {"name": "r²SCAN", "program": "dft", "known_error": "On magnetic metals in our tests, it missed measured formation enthalpies by 0.08 eV per atom and volumes by 2% on average. Its competing phases and elements may have used any of our builds. Put on one zero, their energies agreed within 0.13 meV per atom in nine of ten, but about one magnetic run in fifty ended in another state."}, "notes": ["A learned potential took the relaxation's first steps, and DFT finished it. No distortion of lower symmetry was looked for, except any that an order of spins or orbitals brings, so the crystal may be unstable against one.", "The hull is built from a list of measured and predicted phases of these elements, in the same method. Most of those were relaxed by a learned potential and then loosely by DFT, which in a few left the potential's cell as it was.", "In our tests the cohesive energies of 22 transition metals missed by 0.4 eV per atom on average, and a compound carries its elements' errors in proportion.", "The states at the Fermi level are averaged over about 0.1 eV.", "Our list of phases has no other structure of this formula, so none was compared.", "r²SCAN puts the magnetic metals Cr, Fe and Co too low in energy beside many of their compounds, so one that has been made can seem unstable, most of all where that element is among its competing phases. In our tests, the formation energies of CoSb, Co₂P, Zr₂Co, HfCo₂, FeGe, FeSi and Cr₃Si lay about 0.1 to 0.2 eV per atom above measured ones, but those of Pt's alloys with Cr or Fe (CrPt₃, FePt, FePt₃ and Fe₃Pt) lay about as far below.", "r²SCAN can give a metal moments that are too large, or that the real one lacks, and can choose the wrong order."], "values": {"formation_energy_eV_per_atom": -0.564, "energy_above_hull_meV_per_atom": 26, "cohesive_energy_eV_per_atom": 5.16, "band_gap_eV": 0.0, "states_at_fermi_level_per_eV_per_atom": 0.56, "unenhanced_sommerfeld_coefficient_mJ_per_K2_per_mol_of_atoms": 1.33, "density_g_per_cm3": 8.12, "volume_Å3_per_atom": 15.94, "magnetic_order": "antiferromagnetic", "kind_of_order_is_decided_in_this_method": true, "net_moment_μB_per_formula_unit": 0.0, "dimensions_of_bonding": 3, "is_polar": false, "nearest_neighbours_Å": {"Co–Ga": 2.58, "Ru–Ga": 2.58, "Zr–Co": 2.73}, "neighbours": {"Zr": "4 Co at 2.73 Å, 1 Ru at 2.82 Å, 6 Ga (2 at 2.83 and 4 at 2.99 Å) and 2 Zr at 3.26 Å", "Co": "3 Ga at 2.58 Å, 6 Zr at 2.73 Å and 2 Co at 3.26 Å", "Ru": "6 Ga at 2.58 Å and 3 Zr at 2.82 Å", "Ga": "2 Ru at 2.58 Å, 2 Co at 2.58 Å, 6 Zr (2 at 2.83 and 4 at 2.99 Å) and 2 Ga at 3.26 Å"}, "shortest_distances_of_other_pairs_Å": {"Ru–Ru": 3.26}, "lowest_mixture_of_other_formulas": [{"formula": "Co2ZrGa", "space_group": "Fm-3m", "share_of_atoms": 0.444, "formation_energy_eV_per_atom": -0.434, "structure_is_from": "the Materials Project"}, {"formula": "ZrRuGa", "space_group": "P-62m", "share_of_atoms": 0.333, "formation_energy_eV_per_atom": -0.709, "structure_is_by_analogy": true}, {"formula": "ZrGa", "space_group": "I4_1/amd", "share_of_atoms": 0.222, "formation_energy_eV_per_atom": -0.724, "structure_is_from": "the Materials Project"}], "energy_above_that_mixture_meV_per_atom": 26}, "structure": {"cell": {"a": 7.126, "c": 3.263}, "sites": [["Zr", "3f", 0.3951, 0, 0], ["Co", "2d", "1/3", "2/3", 0.5], ["Ru", "1a", 0, 0, 0], ["Ga", "3g", 0.7193, 0, 0.5]], "relaxed_in": "r²SCAN", "before_relaxation": {"source": "a calculated one from the Open Quantum Materials Database", "space_group": "P-62m", "cell": {"a": 7.108, "c": 3.31}, "sites": [["Zr", "3f", 0.3989, 0, 0], ["Co", "2d", "1/3", "2/3", 0.5], ["Ru", "1a", 0, 0, 0], ["Ga", "3g", 0.7205, 0, 0.5]]}}, "notes_on_the_results": {"notes": ["The formation energy is relative to ω-Zr (lower in r²SCAN than its usual form), ferromagnetic fcc Co (lower in r²SCAN than its usual form), hcp Ru and α-Ga."]}, "run_times": {"relaxation_and_ground_state": ["The learned potential PET-OMat, first guess at the structure, which DFT may not use (9 atoms): 10 s on 4 vCPUs (AMD EPYC).", "r²SCAN single point, 5 runs (9 atoms): from 12 s (112 k-points, spin-polarised) to 45 s (735 k-points, spin-polarised) on 4 vCPUs (AMD EPYC), summing to 2.1 min.", "r²SCAN single point, 8 runs (spin-polarised): from 16 s (9 atoms, 735 k-points) to 71 s (36 atoms, 108 k-points, light settings) on 16 vCPUs (AMD EPYC), summing to 5.7 min.", "r²SCAN relaxation, 2 runs (9 atoms, spin-polarised): 13 s (297 k-points, 6 steps) and 19 s (324 k-points, 5 steps) on 16 vCPUs (AMD EPYC).", "r²SCAN single point (18 atoms, 6×6×6 k-mesh, spin-polarised, light settings): 2.0 min on 16 vCPUs (AMD EPYC).", "r²SCAN single point with band energies (9 atoms, 735 k-points, bands at 181 k-points, spin-polarised): 31 s on 16 vCPUs (AMD EPYC).", "Together these used 2.5 vCPU-hours."]}}